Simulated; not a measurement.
{"formula": "Ta3CrB8", "space_group": "P6/mmm", "property": "optical response and colour of a metal", "method": {"name": "r²SCAN", "program": "dft", "known_error": "In our tests on 21 metals, its reflectance near 633 nm missed the measured one by 4 percentage points in the median, but by 19 to 28 in copper, TiN and AuAl₂, and in an earlier test by 38 in VN."}, "notes": ["The spectrum is that of independent particles, without local fields or spin–orbit coupling. The free electrons' damping isn't calculated, but taken as 0.1 eV. The transitions between bands are smeared by 0.1 eV, and their lifetimes, which would smooth peaks and dips, are left out.", "A reflectance is a flat surface's at normal incidence, and the colour is that of its mirror reflection in daylight. They and ε are means over polarisations. The film is free-standing and has that mean ε, and the sunlight is AM1.5G. The sphere is far smaller than the wavelength, and a value for a range is a mean over photon energy.", "These are the figures of the magnetic order that is given, and can change much with that order. The plasma energy and colour can be far off if the moments are false.", "The lowest plasmon is taken as the first energy at which ε₁ rises through zero with an ε₂ under 2, or under 5 if that zero is sharp.", "The remaining notes are on the crystal's structure and ground state.", "r²SCAN puts the magnetic metals Cr, Fe and Co too low in energy beside many of their compounds, so one that has been made can seem unstable, most of all where that element is among its competing phases.", "r²SCAN can give a metal moments that are too large, or that the real one lacks, and can choose the wrong order."], "caution": "The crystal's structure or ground state is in some doubt; see the notes after the results.", "values": {"unscreened_plasma_energy_of_free_electrons_eV": 5.41, "least_unscreened_plasma_energy_over_polarisations_eV": 4.08, "polarisation_of_plasmon_and_onset": "across c", "lowest_plasmon_eV": null, "interband_onset_eV": null, "reflectance_percent": {"450 nm": 56, "550 nm": 63, "633 nm": 67, "650 nm": 68}, "permittivity_at_633_nm": {"ε1": -12, "ε2": 20}, "interband_ε2": {"0.5 eV": 104, "0.75 eV": 90, "1 eV": 63, "1.25 eV": 36, "1.5 eV": 29, "2 eV": 19, "3 eV": 11, "5 eV": 8.6}, "plasmonic_quality_−ε1/ε2_at_633_nm": 0.6, "colour_CIELAB": {"L*": 83, "a*": 0, "b*": 7, "C*": 7}, "sunlight_absorbed_by_an_opaque_piece_percent": 31, "daylight_through_a_10_nm_film_percent": 23, "width_of_hyperbolic_range_eV": 0.0, "absorption_of_a_small_sphere_in_water_um2_per_um3": {"400 to 700 nm": 18, "700 to 1350 nm": 3.3}, "mean_interband_ε2_from_800_to_2500_nm": 63}, "structure": {"cell": {"a": 3.072, "c": 12.985}, "sites": [["Ta", "1a", 0, 0, 0], ["Ta", "2e", 0, 0, 0.2532], ["Cr", "1b", 0, 0, 0.5], ["B", "4h", "1/3", "2/3", 0.1275], ["B", "4h", "1/3", "2/3", 0.3832]], "relaxed_in": "r²SCAN", "starting_structure": "a calculated one, made by putting other elements into a structure from the Materials Project or the Crystallography Open Database and relaxing it with the learned potential PET-OMat"}, "ground_state": {"method": "r²SCAN", "program": "dft", "energy_above_hull_meV_per_atom": 48, "magnetic_order": "antiferromagnetic", "kind_of_order_is_decided_in_this_method": false}, "notes_on_the_results": {"notes": ["The free electrons' plasma energy is 5.41 eV (6.0 across c and 4.1 along c). The plasmon is given for light polarised across c, where the crystal conducts best. That polarisation's ε₁ first rises through zero at 3.48 eV, but with an ε₂ of 8.9 that is too damped to count as a plasmon. That polarisation has no plasmon up to 24 eV.", "For light polarised across c, the ε₂ of the transitions between bands is already over 1 at 0.3 eV, the lowest energy that is looked at, so no onset is given.", "At 633 nm, depending on the polarisation, it reflects 65% across c and 70% along c, a contrast of 5 points.", "The absorption of a small sphere of it in water has no strong, clear peak between 0.5 and 5 eV, but rises to 43 μm² per μm³ by 5 eV. The sphere's plasmon needs ε₁ near −3.5 and a small ε₂.", "From 5.69 eV to 7.17 eV, ε₁ is negative for one polarisation and positive for another, and that is the widest of several such stretches. But to count as hyperbolic it has to be larger in size than ε₂ in both, and no such range is 0.05 eV wide. Within that stretch it comes nearest at 6.20 eV, where ε is 1.9 + 8.6i across c and −1.1 + 8.8i along c.", "The remaining notes are on the crystal's structure and ground state.", "The magnetic order is undecided, since the lowest states are too close to rank with confidence."]}, "run_times": {"this_property": ["r²SCAN single point with independent-particle optics (24 atoms, 512 k-points, 198 bands, k·p interpolation between the k-points, spin-polarised): 1.9 min on 16 vCPUs (AMD EPYC)."]}}